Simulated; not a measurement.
{"formula": "LaEuBr4", "space_group": "C2/c", "property": "electric field gradients and quadrupole couplings", "method": {"name": "r²SCAN+rVV10", "program": "dft", "known_error": "These runs use the DFT code's usual PAW data, as the ground state did."}, "notes": ["The gradients are for atoms at rest. Vzz is the tensor's principal value of largest size. A coupling is the size of eQVzz/h, for the isotope's tabulated quadrupole moment Q (Stone, IAEA, INDC(NDS)-0833, 2021). A site's number counts its element's sites in the structure's order.", "Spin–orbit coupling is left out, which can move the gradients at and beside Eu. In our tests it moved some heavy elements' by next to nothing, and Bi's in Bi₂Se₃ by over half.", "We haven't compared a gradient at Eu with measurement, so the known error doesn't cover it.", "The gradients are those of the magnetic state, whose order, uneven filling of the orbitals or slight distortion can give a site a gradient or an asymmetry that the structure's symmetry forbids. Where it makes a site's atoms differ, the largest is given. An NQR line leaves out the hyperfine field of that order, which would split it.", "The remaining notes are on the crystal's structure and ground state.", "r²SCAN can make the volume of a compound of divalent Eu 5% too small."], "caution": "Some of these results are doubtful; see the notes after them.", "structure": {"cell": {"a": 9.538, "b": 13.568, "c": 7.06, "beta": 125.39}, "sites": [["La", "4e", 0, 0.0033, 0.25], ["Eu", "4e", 0, 0.6348, 0.25], ["Br", "8f", 0.1229, 0.1805, 0.0853], ["Br", "8f", 0.19, 0.4387, 0.2561]], "relaxed_in": "r²SCAN+rVV10", "starting_structure": "a guess, made by putting other elements into another crystal's structure, and relaxing or resizing it with learned potentials"}, "values": {"sites": {"La": {"Vzz_1e21_V_per_m2": -8.52, "asymmetry": 0.53, "isotope": "139La", "quadrupole_coupling_size_MHz": 42.4, "highest_NQR_line_MHz": 8.83}, "Eu": {"Vzz_1e21_V_per_m2": 3.95, "asymmetry": 0.84, "isotope": "151Eu", "quadrupole_coupling_size_MHz": 86.3, "highest_NQR_line_MHz": 23.4}, "Br1": {"Vzz_1e21_V_per_m2": 3.64, "asymmetry": 0.49, "Vzz_axis": "towards a neighbouring La", "isotope": "79Br", "quadrupole_coupling_size_MHz": 27.2, "highest_NQR_line_MHz": 14.1}, "Br2": {"Vzz_1e21_V_per_m2": -7.12, "asymmetry": 0.78, "Vzz_axis": "at 88° to its shortest bond (to Eu)", "isotope": "79Br", "quadrupole_coupling_size_MHz": 53.2, "highest_NQR_line_MHz": 29.2}}}, "ground_state": {"method": "r²SCAN+rVV10", "program": "dft", "energy_above_hull_meV_per_atom": 0, "magnetic_order": "ferromagnetic", "kind_of_order_is_decided_in_this_method": false}, "notes_on_the_results": {"notes": ["By Löwdin's projections in the DFT code, Br1's p orbital along the axis of Vzz holds 1.76 electrons, and the two across it 1.81 each on average; Br2's p orbital along the axis of Vzz holds 1.84 electrons, and the two across it 1.76 each on average. These counts move charge from anions to cations, so they compare only between sites with like neighbours, and to about 0.03 electron. In our tests an imbalance of under 0.2 electron followed the gradient poorly.", "At La and Eu, a coarser mesh of k-points may change the gradient by up to a quarter, or by 0.04 × 10²¹ V/m² where it is small.", "Where the asymmetry is near 1, Vzz's sign and axis say little.", "The remaining notes are on the crystal's structure and ground state.", "The magnetic order is undecided, since the lowest states are too close to rank with confidence.", "r²SCAN puts europium's filled 4f states too high, which often closes a gap, and then makes its magnetic order unreliable. In that functional the crystal's electrons nearly fill whole bands, so the real one may well be a semiconductor.", "r²SCAN+rVV10 can choose the wrong magnetic order in a metal."]}, "run_times": {"this_property": ["r²SCAN+rVV10 single point with electric field gradients (12 atoms, 540 k-points, spin-polarised): 1.7 min on 16 vCPUs (Intel Xeon).", "r²SCAN+rVV10 single point with electric field gradients on a coarser k-mesh as a check (12 atoms, 252 k-points, spin-polarised): 65 s on 16 vCPUs (Intel Xeon).", "r²SCAN+rVV10 single point (12 atoms, 252 k-points, spin-polarised): 2.4 min on 16 vCPUs (Intel Xeon).", "Together these used 83 vCPU-minutes."]}}